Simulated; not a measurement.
{"formula": "WS2", "space_group": "P6_3/mmc", "property": "self-trapping of a carrier as a small polaron", "of": {"carrier": "electron"}, "method": {"name": "r²SCAN+rVV10 supercell at one k-point, searched from several distortions in PBEsol, with the carrier's self-interaction avoided by taking its energy from an orbital of the distorted, neutral cell and its forces from a run with a twentieth of it", "program": "VASP 6.6.1, with our DFT code for the permittivities", "known_error": "In 34 cases in oxides and halides, of which only three were free holes, it agreed with measurement on whether a carrier traps itself."}, "notes": ["A starting distortion around a single atom was calculated for W, and for no other element.", "The values leave out spin–orbit coupling.", "The remaining notes are on the crystal's structure and ground state.", "A crystal with this formula and space group has been made, but this one began from another, predicted structure, and needn't have the same arrangement of atoms.", "The gap in r²SCAN+rVV10 is typically 20 to 30% too narrow, by our tests."], "values": {"trapping_energy_eV": 0.0}, "structure": {"cell": {"a": 3.173, "c": 12.623}, "sites": [["W", "2b", 0, 0, 0.25], ["S", "4f", "1/3", "2/3", 0.1263]], "relaxed_in": "r²SCAN+rVV10", "starting_structure": "a calculated one from the Open Quantum Materials Database"}, "ground_state": {"method": "r²SCAN+rVV10", "program": "our DFT code", "energy_above_hull_meV_per_atom": 6, "magnetic_order": "none"}, "notes_on_the_results": {"notes": ["The supercell has 54 atoms, and its images lie 9.5 Å apart. In that cell, at one mean-value k-point, away from Γ, VASP relaxed two starting distortions with PBEsol, in which none bound the electron, and then the likeliest of them with r²SCAN+rVV10. In r²SCAN+rVV10, at that k-point, the undistorted cell's lowest empty orbital is 71% on W and 29% on S, counting only what lies within spheres about the atoms, which would miss much of it if it is s-like.", "No self-trapped electron was found. From the likeliest starting structure it spread too far to count as localised in both functionals, even when the forces that it exerts on the atoms were artificially increased. So the trapping energy is given as 0. A large polaron, wider than the cell, isn't ruled out.", "The remaining notes are on the crystal's structure and ground state.", "The crystal lies 6 meV per atom above another structure of this formula, a measured one (COD 9012191) in space group P6_3/mmc too but with its atoms arranged differently."]}, "run_times": {"this_property": ["Our DFT code, r²SCAN single point, 2 runs (6 atoms): 3 s (98 k-points) and 4 s (432 k-points) on 4 vCPUs (AMD EPYC).", "Our DFT code, r²SCAN single point with band energies, 3 runs (6 atoms, 98 k-points): from 3 s (bands at 14 k-points) to 6 s (bands at 79 k-points) on 4 vCPUs (AMD EPYC), summing to 13 s.", "Our DFT code, r²SCAN DFPT Γ-point phonons, permittivity and Born charges with their ground state (6 atoms, 243 k-points, further k-points of its own for the field's response): 17 s on 16 vCPUs (AMD EPYC)."]}}